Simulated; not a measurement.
{"formula": "Ti6AlC4", "space_group": "Cmcm", "property": "Bader charges", "method": {"name": "r²SCAN, with Bader's analysis of the density", "program": "our DFT code", "known_error": "In our tests on over 100 crystals, our DFT code's and VASP's mean charges of an element differed by 0.01 e in the median, and by about 0.3 e at most, in perchlorates, where our DFT code's match a calculation with all the electrons."}, "notes": ["Sites are numbered by element in the order of the structure's list, and are given only where an element's atoms differ by 0.05 e or more.", "A Bader charge is not an oxidation state: in a salt it's usually smaller, and in an alloy it also counts how the atoms share the space.", "Our own script averages the atoms' charges, and gives any maximum of the density on a bond between two like atoms of a non-metal or metalloid to those atoms.", "Electrons between the atoms, as in an electride, count as an atom's unless the density has a maximum there."], "structure": {"cell": {"a": 3.117, "b": 10.381, "c": 16.431}, "sites": [["Ti", "4a", 0, 0, 0], ["Ti", "4c", 0, 0.1359, 0.25], ["Ti", "8f", 0, 0.2739, 0.5773], ["Ti", "8f", 0, 0.4653, 0.1458], ["Al", "4c", 0, 0.8397, 0.25], ["C", "8f", 0, 0.0906, 0.1209], ["C", "8f", 0, 0.361, 0.0396]], "relaxed_in": "r²SCAN", "starting_structure": "a calculated one from the Alexandria database"}, "values": {"mean_charges_e": {"Ti": 1.5, "Al": -1.24, "C": -1.94}, "charges_of_unlike_sites_e": {"Ti1": 1.75, "Ti2": 1.06, "Ti3": 1.71, "Ti4": 1.39, "C1": -1.97, "C2": -1.92}, "mean_basin_volumes_Å3": {"Ti": 9.6, "Al": 22.3, "C": 13.3}}, "ground_state": {"method": "r²SCAN", "program": "our DFT code", "energy_above_hull_meV_per_atom": 54, "magnetic_order": "none"}, "run_times": {"this_property": ["Our DFT code, r²SCAN single point with Bader charges (22 atoms, 384 k-points): 24 s on 16 vCPUs (AMD EPYC)."]}}